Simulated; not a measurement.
{"formula": "InSe", "space_group": "R3m", "property": "relaxed structure and ground state", "method": {"name": "vdW-DF3-opt2", "program": "VASP 6.6.1", "in_general": "The crystal is relaxed with density functional theory in VASP, a plane-wave PAW code, using vdW-DF3-opt2, a nonlocal van der Waals functional, with spin. DFT starts from a learned potential's guess (PET-MAD or PET-OMat) where that lies near the starting structure, and from the starting structure too where the guess goes far. A few collinear magnetic orders are tried wherever a moment survives, and the relaxation keeps the starting symmetry unless such an order lowers it. All this is at 0 K, for perfectly ordered crystals, without zero-point energy, spin–orbit coupling or a Hubbard U. VASP gives the energies, forces and stresses, and our own optimiser moves the atoms and the cell, with the stress corrected for the finite cutoff."}, "structure": {"cell": {"a": 4.048, "c": 24.967}, "sites": [["In", "3a", 0, 0, 0], ["In", "3a", 0, 0, 0.1121], ["Se", "3a", 0, 0, 0.2818], ["Se", "3a", 0, 0, 0.497]], "relaxed_in": "vdW-DF3-opt2", "starting_structure": "a calculated one from the Materials Project", "before_relaxation": {"space_group": "R3m", "cell": {"a": 4.047, "c": 25.826}, "sites": [["In", "3a", 0, 0, 0], ["In", "3a", 0, 0, 0.1085], ["Se", "3a", 0, 0, 0.2845], ["Se", "3a", 0, 0, 0.4906]]}}, "values": {"volume_Å3_per_atom": 29.52, "density_g_per_cm3": 5.45, "formation_energy_eV_per_atom": -0.48, "band_gap_eV": 0.14, "least_direct_gap_eV": 0.14, "magnetic_order": "none"}, "notes_on_the_results": {"notes": ["Relaxed InSe: space group R3m, 4 atoms in the primitive cell, 29.52 Å³ per atom, 5.45 g/cm³", "Neighbours: In1 has 3 Se at 2.67 Å and 1 In at 2.80 Å [InSe₃, with angles of 99°]. In2 has 3 Se at 2.67 Å and 1 In at 2.80 Å [InSe₃, with angles of 99°]. Se1 has 3 In at 2.67 Å. Se2 has 3 In at 2.67 Å.", "The strongest bonds, judged by their lengths, form layers, and the shortest contact between those is Se–Se at 3.76 Å.", "Formation energy: −0.480 eV per atom, from tetragonal In (space group I4/mmm) and trigonal Se (space group P3_121).", "Magnetism: no moments survive from a start with parallel spins.", "Band gap (vdW-DF3-opt2): 0.14 eV, direct, at the zone-boundary point k = (0, 0, 1.5). Here k is in the reciprocal axes of the conventional cell."]}, "run_times": {"this_calculation": ["VASP, vdW-DF3-opt2 single point (4 atoms, 49 k-points, spin-polarised, light settings): 20 s on 16 vCPUs (AMD EPYC).", "The learned potential PET-OMat, finite-difference Hessian to precondition DFT's relaxation, 2 runs (4 atoms): 9 to 11 s each on 4 vCPUs (Intel Xeon).", "VASP, vdW-DF3-opt2 relaxation, 2 runs (4 atoms): 60 s (242 k-points, 3 steps) and 64 s (49 k-points, 5 steps) on 16 vCPUs (AMD EPYC).", "VASP, vdW-DF3-opt2 single point with band energies (4 atoms, 242 k-points, bands at 246 k-points): 84 s on 16 vCPUs (Intel Xeon).", "Together these used 62 vCPU-minutes."]}}